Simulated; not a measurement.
{"formula": "Pd5AuSn3", "space_group": "P6_3/mcm", "property": "optical response and colour of a metal", "method": {"name": "r²SCAN", "program": "dft", "known_error": "In our tests on 21 metals, its reflectance near 633 nm missed the measured one by 4 percentage points in the median, but by 19 to 28 in copper, TiN and AuAl₂, and in an earlier test by 38 in VN."}, "notes": ["The spectrum is that of independent particles, without local fields or spin–orbit coupling. The free electrons' damping isn't calculated, but taken as 0.1 eV. The transitions between bands are smeared by 0.1 eV, and their lifetimes, which would smooth peaks and dips, are left out.", "A reflectance is a flat surface's at normal incidence, and the colour is that of its mirror reflection in daylight. They and ε are means over polarisations. The film is free-standing and has that mean ε, and the sunlight is AM1.5G. The sphere is far smaller than the wavelength, and a value for a range is a mean over photon energy.", "The lowest plasmon is taken as the first energy at which ε₁ rises through zero with an ε₂ under 2, or under 5 if that zero is sharp. The strongest peak of energy loss can lie far higher. Over 8 eV ε₁ often grazes zero, so the plasmon can be many eV wide, and another zero could have counted. Its energy hasn't been tested against measurement."], "structure": {"cell": {"a": 7.934, "c": 5.665}, "sites": [["Pd", "4d", "1/3", "2/3", 0], ["Pd", "6g", 0.3027, 0, 0.25], ["Au", "2b", 0, 0, 0], ["Sn", "6g", 0.6339, 0, 0.25]], "relaxed_in": "r²SCAN", "starting_structure": "a calculated one from the Alexandria database"}, "values": {"unscreened_plasma_energy_of_free_electrons_eV": 4.48, "least_unscreened_plasma_energy_over_polarisations_eV": 4.35, "polarisation_of_plasmon_and_onset": "none, as they are those of the mean ε", "lowest_plasmon_eV": 11.79, "interband_onset_eV": null, "reflectance_percent": {"450 nm": 45, "550 nm": 51, "633 nm": 57, "650 nm": 58}, "permittivity_at_633_nm": {"ε1": -5.2, "ε2": 14}, "interband_ε2": {"0.5 eV": 95, "0.75 eV": 50, "1 eV": 31, "1.25 eV": 22, "1.5 eV": 20, "2 eV": 13, "3 eV": 9.6, "5 eV": 8.7}, "plasmonic_quality_−ε1/ε2_at_633_nm": 0.37, "colour_CIELAB": {"L*": 77, "a*": 1, "b*": 7, "C*": 7}, "sunlight_absorbed_by_an_opaque_piece_percent": 39, "daylight_through_a_10_nm_film_percent": 33, "width_of_hyperbolic_range_eV": 0.0, "absorption_of_a_small_sphere_in_water_um2_per_um3": {"400 to 700 nm": 22, "700 to 1350 nm": 5.6}, "mean_interband_ε2_from_800_to_2500_nm": 39}, "ground_state": {"method": "r²SCAN", "program": "dft", "energy_above_hull_meV_per_atom": 22, "magnetic_order": "none"}, "notes_on_the_results": {"notes": ["The free electrons' plasma energy is 4.48 eV (4.4 across c and 4.7 along c). The mean ε₁ first rises through zero at 3.20 eV, but with an ε₂ of 8.5 that is too damped to count as a plasmon. The lowest zero that is sharp, or has little loss, is the plasmon at 11.79 eV.", "The mean ε₂ of the transitions between bands is already over 1 at 0.3 eV, the lowest energy that is looked at, so no onset is given. A clear window, in which it stays under 1 just above the plasmon, is looked for only where the plasmon lies under 5 eV.", "The absorption of a small sphere of it in water has no strong, clear peak between 0.5 and 5 eV, but rises to 50 μm² per μm³ by 5 eV. The sphere's plasmon needs ε₁ near −3.5 and a small ε₂.", "From 2.52 eV to 3.00 eV, ε₁ is negative for one polarisation and positive for another, and that is the widest of several such stretches. But to count as hyperbolic it has to be larger in size than ε₂ in both, and no such range is 0.05 eV wide. Within that stretch it comes nearest at 2.76 eV, where ε is −1.5 + 9.8i across c and 1.0 + 11i along c."]}, "run_times": {"this_property": ["r²SCAN single point with independent-particle optics (18 atoms, 288 k-points, 142 empty bands, k·p interpolation between the k-points): 68 min on 16 vCPUs (AMD EPYC)."]}}